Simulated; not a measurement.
{"title": "SiBr₂ leaving (*Si)₂SiBr₂, on Si(100)-(2×1), with one H on each dimer atom (after 1 HBr)", "sort": "desorption of a product", "process": "chemical etching, by neutral molecules or atoms in a vacuum, with no ions, light or solvent", "equation": "(*Si)₂SiBr₂ → the surface without it + SiBr₂(g)", "notation": "A star marks an atom that is bound to the rest of the solid, a dot a dangling bond, and (g) one molecule or atom in the gas.", "surface": "Si(100)-(2×1), with one H on each dimer atom. On the reacting Si atom, Br took the place of H. The surface had already been through (*Si)₂(*SiH)SiBr + HBr(g) → (*Si)₂SiBr₂ + *SiH₂. Each earlier step gave the lowest such product that a search found, whatever its barrier.", "series": [{"series": "A surface atom desorbs with its end groups (the atom's end groups: Br₂; the atom's bonds to the solid: 2; the earlier steps: 1 × HBr; what leaves with it: Br₂)", "what_changes": "the surface and its site", "here": "Si(100)-(2×1), with one H on each dimer atom; site 1; (*Si)₂SiBr₂"}, {"series": "A surface atom desorbs with its end groups (the surface: Si(100)-(2×1), with one H on each dimer atom; the site: 1; the atom's end groups: X₂; the atom's bonds to the solid: 2; the earlier steps: 1 × HX; what leaves with it: X₂)", "what_changes": "the halogen X", "here": "Br"}], "method": {"slab": "The slab was cut from the bulk crystal, with 7 atomic layers and an H-capped back. The lowest 2 layers and their H are held. For this record DFT relaxed all but the 32 held atoms of the slab's 82 (Si₅₆H₂₄Br₂), in a periodic cell of 10.87 by 10.87 Å at 90° (1.18 nm²) that is 25 Å high. The cell's sides and the held atoms' places were set beforehand, with our DFT code, another plane-wave PAW code.", "dft": "Plane-wave PAW DFT in VASP 6.6.1, with a cutoff of 500 eV, a 2×2 mesh of k-points shifted from Γ by 0.5 and 0.5 of a step, Gaussian smearing of 0.01 eV and a dipole correction. Each gas is one molecule in a box, at the same cutoff. The PAW datasets are VASP's Br_GW, H_GW and Si, whose projectors are applied in real space on slabs. Structures were converged on r²SCAN+rVV10's own forces, to 0.03 eV/Å unless a doubt says otherwise, by our optimiser, in which a learned potential only chooses the next point. Each energy is then a single point from a fresh start, with its total moment held at a whole number. Where a closed shell on a slab had orbitals that polarise easily, or a narrow gap, a start with opposed moments was tried too, and a triplet if that won, if the gap was narrow or, in r²SCAN+rVV10, if one atom had filled and empty levels close together. A molecule with a small gap was tried at other total moments. Other methods began from r²SCAN+rVV10's moments, and on a slab kept an open shell's total. The lowest state is given, and that search can miss a lower one. The values in HSE06-D3(BJ), rev-vdW-DF2 and RPBE are such single points on r²SCAN+rVV10's structures, and not those methods' own minima or saddles. RPBE has no dispersion term, so can put a state that dispersion binds, as it does a large adsorbed molecule, far too high. Short launches in RPBE start each run, seed its spins, and print the charges of r²SCAN+rVV10's orbitals, which they then hold still. Their energies and forces, of which VASP can warn, aren't used. HSE06's exact exchange is on VASP's coarser grid (PRECFOCK = Fast), which by an estimate puts about 1% of such cases off by 0.02 to 0.05 eV, or over 10% of a small value.", "search": "Paths were searched with the potential PET-MAD (PET-MAD-S 1.6, learned from r²SCAN without spin), with D3(BJ) added. From 2 choices of reacting atoms it relaxed 97 poses with the bonds half made, tried to climb from 9 of them to saddles, and drove the bonds from 10 other starts, and found 8 paths, repeats included. The choices were of these sorts: directly; with its two neighbours drawn together. 3 of the lowest paths were then tried in DFT. The record gives the lowest, preferring those without side reactions. Each saddle has a negative curvature in DFT, and was followed down on both sides. A lower path, or another reaction altogether, may exist. Beside those counts, a second search from 25 new starts, with another learned potential, offered DFT two further paths. The path that is given came from it. The lowest product was also sought by a second search, from new starts.", "clusters": "A value “on a cluster” is the slab's in HSE06-D3(BJ), plus the named method's less HSE06-D3(BJ)'s on H18Br2Si12, which is cut from each structure around the reacting atoms, with H on its 16 cut bonds. A gas is its own cluster. Those runs are PySCF's, all-electron and scalar-relativistic (X2C), with density fitting and no counterpoise correction. The functionals are in x2c-TZVPPall with added diffuse functions, and the VV10 and rVV10 terms are evaluated on densities that were converged without them. Whatever the cluster leaves out, such as most of a molecule's binding by dispersion, stays the hybrid's. As a test of the cut, the change from r²SCAN+rVV10 to HSE06-D3(BJ) in the reaction energy differs by 0.22 eV between cluster and slab, or 6% of that value. In six steps of deposition, ωB97M-V's values on a cluster lay a mean 0.07 eV (6%) from its values on the whole slab in our DFT code, mostly binding more, and 0.19 eV (25%) for one adsorption.", "zero_point_terms": "They are harmonic, from the vibrations of 13 atoms at and around the reacting bonds, with all the others held. DFT's are from central differences of 0.03 Å, which soften the turning of an X–H, so that a free H₂'s or HF's reads up to about 200i cm⁻¹. "}, "known_errors": ["Against seven measured activation energies of eliminations from silanes, halodisilanes and germanes in the gas, r²SCAN+rVV10 with zero-point terms was off by 0.18 eV on average (8%), and missed our mark on the changes between like reactions (0.28 eV off, or about 100% of their mean size). On those molecules ωB97M-V (7%) and CCSD(T) (5%) met our marks. Taking SiF₂, SiCl₂, GeCl₂ or GeBr₂ out of a whole dimer on a perfect (100) terrace needed about twice the energy that their measured desorption temperatures imply (2.1 eV or 93% more, for an assumed prefactor of 10¹⁴ per second), which missed our mark, so a real face probably loses them by another route. These checks, and any counts of repeated searches, are from calculations in our DFT code, another code. The quickest 26 of 28 steps that were searched afresh in both codes had the same sort of outcome, though in one a search found only a part of the path. Their r²SCAN+rVV10 barriers and other energies differed by a mean 0.018 eV (under 2%), and by at most 0.05 eV but for two reaction energies (0.13 and 0.28 eV), whose searches probably found different products. The other 2 weren't compared.", "In a random 44 steps with a whole barrier, a harder search from another seed moved that by a mean 0.04 eV (3%), and lowered no highest saddle by over 0.05 eV, but in two it found only a barrier 0.3 or 0.5 eV (5 or 48%) higher. Of eight with a partial or stray path, it lowered one by 1.05 eV (75% of those barriers' mean). Of 11 with no barrier, it gave a saddle in one. ", "Energies are electronic ones, extrapolated to no smearing, with no zero-point, thermal or entropy terms and no spin–orbit coupling. They hold for this slab and coverage, and the slab's size wasn't varied for this case.", "A surface that earlier steps prepared may not be in its lowest form. "], "doubts": ["This is the flat monohydride, whereas a wafer that was last cleaned in HF is rougher and richer in H.", "Some of these results are doubtful; see the notes after them."], "reacting_bonds": {"mechanism_searched": "The reacting Si atom and its Br₂ are drawn away from every atom that holds them.", "site_and_mechanism": "with its two neighbours drawn together", "bonds_to_break": ["Si49–Si41", "Si49–Si48"], "pairs_that_the_search_drew_together": ["Si41–Si48"]}, "outcome": "One saddle was found on the path. After that the atoms had to be dragged into the product's bonding, and fell out of it when they were let go, so the path's end is no minimum. The path's end lies 0.69 eV above the saddle, so the whole step needs more than its barrier. The step's largest rise is from the surface before the step to the products apart.", "values": [{"quantity": "barrier, for a part of the step", "definition": "The energy of the saddle less that of the surface before the step.", "eV": {"r²SCAN+rVV10": 2.34, "HSE06-D3(BJ)": 2.44, "rev-vdW-DF2": 2.19, "RPBE": 2.0, "ωB97M-V on a cluster": null}, "agreement": "The slab's 3 methods with dispersion span 0.25 eV, or 11% of r²SCAN+rVV10's value.", "zero_point_term_to_add_eV": {"r²SCAN+rVV10": -0.04}}, {"quantity": "largest rise", "definition": "Each method's own largest rise from one state to a later one, between the reactants and the products, among the states that it calculated. In r²SCAN+rVV10 it's from the surface before the step to the products apart.", "eV": {"r²SCAN+rVV10": 3.39, "HSE06-D3(BJ)": 3.76, "rev-vdW-DF2": 2.97, "RPBE": 2.0, "ωB97M-V on a cluster": 3.57}, "agreement": "The slab's 3 methods with dispersion span 0.79 eV, or 23% of r²SCAN+rVV10's value.", "zero_point_term_to_add_eV": {"r²SCAN+rVV10": -0.08}}, {"quantity": "reaction energy", "definition": "The energy of the products apart less that of the surface before the step. It's negative where the step releases energy. The surface after is the lowest of 2 relaxed forms.", "eV": {"r²SCAN+rVV10": 3.39, "HSE06-D3(BJ)": 3.76, "rev-vdW-DF2": 2.97, "RPBE": 1.76, "ωB97M-V on a cluster": 3.57}, "agreement": "The slab's 3 methods with dispersion agree on the sign, and span 0.79 eV, or 23% of r²SCAN+rVV10's value. RPBE, without dispersion, has the same sign as r²SCAN+rVV10.", "zero_point_term_to_add_eV": {"r²SCAN+rVV10": -0.08}}], "notes": ["Where two minima follow each other on the path, the saddle between them wasn't located. They can differ in conformation or in bonding.", "A separate search over sites and conformers found no product of this equation alone that lies more than 0.05 eV below this path's.", "No rate is given, since the barrier or the vibrations that were calculated don't support one.", "ωB97M-V on a cluster gave no energy for the saddle. A closed shell or a doublet on the cluster can't stand for the slab's spin."], "states": {"about": "All of these are r²SCAN+rVV10's, unless a key names another method. An atom's number is its place in the cell, and a bonded neighbour is any atom within about 1.3 times the sum of the covalent radii, which at a saddle can be a mere contact. Energies count from the surface before the step, with any arriving gas far away. An imaginary wavenumber is from DFT's curvature along a direction that the optimiser's model gave, so its size is roughly a lower limit. Stiff vibrations are the harmonic ones above 1300 cm⁻¹, of the atoms around the reacting bonds alone. An atom's moment is that within its Voronoi cell. A slab's gap and edges are those of the whole thin slab at its k-points, surface states and underside included, so they aren't the material's own. Those points omit Γ, so they can overstate even the slab's gap, and serve only to compare states. Where a molecule has no bound empty level, its LUMO is a state of its box. The dipole is the whole cell's, and is positive where its positive end is on top. Bader's charges are left out where their basins were doubtful, and on a slab with covalent bonds between like atoms, where their signs can mislead. Hirshfeld's are on another scale, and are usually several times smaller. ", "in_order": [{"state": "the surface before the step", "is": "a minimum", "energy_eV": 0.0, "lengths_Å": {"Si49–Si41": 2.34, "Si49–Si48": 2.34, "Si41–Si48": 3.91}, "stiff_vibrations_per_cm": [2162, 2164], "bonded_neighbours_Å": {"Si41": "Si49 2.34, Si37 2.35, Si50 2.36, Si34 2.37", "Si48": "Si49 2.34, Si36 2.35, Si56 2.36, Si33 2.38", "Si49": "Br80 2.23, Br81 2.24, Si48 2.34, Si41 2.34"}, "hirshfeld_charges_e": {"Si41": -0.01, "Si48": -0.01, "Si49": 0.14}, "gap_eV": {"r²SCAN+rVV10": 1.73, "HSE06-D3(BJ)": 2.16}, "band_edges_from_the_vacuum_eV": {"r²SCAN+rVV10": {"highest_filled": -5.41, "lowest_empty": -3.68}, "HSE06-D3(BJ)": {"highest_filled": -5.67, "lowest_empty": -3.51}}, "dipole_e_Å": -0.06}, {"state": "the path's start", "is": "a minimum", "energy_eV": 0.0, "lengths_Å": {"Si49–Si41": 2.34, "Si49–Si48": 2.34, "Si41–Si48": 3.91}}, {"state": "the saddle", "is": "a saddle", "energy_eV": 2.34, "lengths_Å": {"Si49–Si41": 2.4, "Si49–Si48": 3.49, "Si41–Si48": 3.79}, "stiff_vibrations_per_cm": [2166, 2177], "bonded_neighbours_Å": {"Si41": "Si37 2.35, Si50 2.38, Si34 2.39, Si49 2.40", "Si48": "Si36 2.34, Si33 2.35, Si56 2.36", "Si49": "Br80 2.24, Br81 2.26, Si41 2.40"}, "hirshfeld_charges_e": {"Si41": 0.01, "Si48": 0.0, "Si49": 0.17}, "moments_muB": {"cell": 0.0, "Si48": 0.47, "Si49": -0.45}, "gap_eV": {"r²SCAN+rVV10": 0.72, "HSE06-D3(BJ)": 1.06}, "dipole_e_Å": -0.11}, {"state": "intermediate 1", "is": "a minimum", "energy_eV": 2.28, "lengths_Å": {"Si49–Si41": 2.39, "Si49–Si48": 3.92, "Si41–Si48": 3.91}}, {"state": "the path's end", "is": "no minimum, but the point to which the atoms were dragged", "energy_eV": 3.03, "lengths_Å": {"Si49–Si41": 4.14, "Si49–Si48": 4.81, "Si41–Si48": 3.23}}, {"state": "the surface after the step", "is": "a minimum", "lengths_Å": {"Si41–Si48": 3.16}, "stiff_vibrations_per_cm": [2150, 2152], "bonded_neighbours_Å": {"Si41": "Si37 2.35, Si34 2.38, Si50 2.45", "Si48": "Si36 2.35, Si33 2.38, Si56 2.45"}, "hirshfeld_charges_e": {"Si41": 0.01, "Si48": 0.02}, "gap_eV": {"r²SCAN+rVV10": 1.01, "HSE06-D3(BJ)": 1.39}, "band_edges_from_the_vacuum_eV": {"r²SCAN+rVV10": {"highest_filled": -5.36, "lowest_empty": -4.35}, "HSE06-D3(BJ)": {"highest_filled": -5.59, "lowest_empty": -4.2}}, "dipole_e_Å": 0.01}, {"state": "the leaving gas", "is": "a molecule of SiBr₂", "bonded_neighbours_Å": {"Si49": "Br80 2.25, Br81 2.25"}, "hirshfeld_charges_e": {"Si49": 0.23}, "homo_lumo_gap_eV": {"r²SCAN+rVV10": 2.97, "HSE06-D3(BJ)": 3.72}}]}, "structures": {"about": "Positions in Å of the reacting groups and the atoms that hold them, with the vacuum along +z. The minima and saddles are r²SCAN+rVV10's. The slab is periodic in its plane, so two bonded atoms may be printed a cell apart.", "the path's start": "Si33 -0.04 5.46 12.47; Si34 2.70 8.19 12.47; Si36 2.77 2.75 12.31; Si37 5.40 5.38 12.30; Si41 4.14 6.78 13.72; Si48 1.37 4.01 13.72; Si49 2.76 5.40 15.01; Si50 5.95 7.66 14.96; Si56 0.49 2.21 14.95; Br80 1.51 6.67 16.35; Br81 3.91 4.24 16.54", "the saddle": "Si33 -0.02 5.45 12.45; Si34 2.70 8.17 12.50; Si36 2.75 2.78 12.30; Si37 5.40 5.36 12.30; Si41 4.14 6.72 13.75; Si48 1.42 4.09 13.71; Si49 3.45 5.90 15.89; Si50 6.00 7.67 14.90; Si56 0.51 2.27 14.92; Br80 2.61 7.79 16.77; Br81 2.43 4.31 17.12", "the surface after the step": "Si33 0.01 5.47 12.48; Si34 2.69 8.14 12.48; Si36 2.78 2.78 12.26; Si37 5.37 5.37 12.26; Si41 3.89 6.49 13.70; Si48 1.66 4.26 13.70; Si50 5.77 7.50 14.91; Si56 0.65 2.38 14.91"}, "notes_on_the_results": {"doubts": ["Another proposed path, which might be lower, came to nothing in DFT. What was to leave only moved into another bond."]}, "run_times": ["search for the lowest product with the learned potential PET-MAD and D3(BJ), 2 runs (82 atoms): 120 to 323 s each on 16 vCPUs (AMD EPYC).", "relaxations with the learned potential PET-MAD and D3(BJ) (82 atoms): 131 s on 8 vCPUs (AMD EPYC).", "search for the step's paths with the learned potential PET-MAD and D3(BJ) (82 atoms): 1,460 s on 16 vCPUs (AMD EPYC).", "starts for a second search with the learned potential PET-MAD and D3(BJ) (82 atoms): 215 s on 8 vCPUs (AMD EPYC).", "searches for saddles and their ends with a learned potential, and not DFT (82 atoms): 70 s on one shared H100.", "single points on a second search's paths with the learned potential PET-MAD and D3(BJ) (82 atoms): 33 s on 4 vCPUs (AMD EPYC).", "first guesses at the step's saddles with the learned potential PET-MAD and D3(BJ) (82 atoms): 177 s on 16 vCPUs (Intel Xeon).", "relaxations with a learned potential, and not DFT (79 atoms): 5 s on one shared H100.", "checks of the proposed structures with the learned potential PET-MAD and D3(BJ) (82 atoms): 29 s on 8 vCPUs (AMD EPYC).", "single points of a molecule or a capped cluster in HSE06-D3(BJ), ωB97M-V, r²SCAN+rVV10, in a triple-zeta basis, in PySCF, 2 runs (29 to 32 atoms): 286 to 495 s each on 16 vCPUs (AMD EPYC).", "single points of a molecule or a capped cluster in HSE06-D3(BJ), ωB97M-V, r²SCAN+rVV10, in a triple-zeta basis, in PySCF (3 atoms): 20 s on 8 vCPUs (AMD EPYC)."]}